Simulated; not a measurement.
{"material": "amorphous SiO₂/largely crystalline HfO₂ with an oxide layer of 50% Ce and 50% Nb", "family": "dipole layers between amorphous silica and largely crystalline hafnia", "design": {"dopant": "Nb", "codopant": "Ce", "share": 50}, "added_cations_1e14_per_cm2": {"Ce": 3.63, "Nb": 3.63}, "method": "Learned potentials made this structure. NEP89 quenched the two films, and PET-MAD relaxed them, and then, with every mass set to 25 u, melted the middle of the stack at 5000 K, held it at 3200 K for 4.5 ps, cooled it to 1400 K in 9 ps and then to 100 K, and relaxed it. r²SCAN at 500 eV (PAW, Γ point, dipole correction) then relaxed it for up to 12 steps, towards 0.12 eV/Å. Atoms tagged 0 stayed where the potentials put them, and those tagged 2 moved as one body. The undoped stacks' and crystalline oxides' values were calculated beforehand in the DFT code, with the same PAW files. A threshold shift is the vacuum step of a blank, which is the same stack with a layer of HfO₂, less this stack's.", "check_against_measurements": "This method missed its check: for six elements, differences between mean shifts were 0.32 V off, where 0.25 was allowed and predicting no change gives 0.44. That supports a large change's direction, and not its size. The other quantities are unchecked. No measured shift was compared for Ce. No measured shift was compared for Nb.", "limits": "There is no silicon channel, gate metal or fixed charge, and the layer was put at the interface by hand. The potentials have no explicit long-range electrostatics. PET-MAD's energies favour large dipoles more than r²SCAN's do, so it probably exaggerates differences between layers. The slab's free faces can set its gap. The melt's height is fixed by an assumed volume for each oxide, which the added thickness mostly repeats.", "note": "This is one small glass. Its step scatters from glass to glass by 0.6 to 1.2 V, depending on the layer, so only the mean of many is a prediction. A state's shares are as the DFT code divides it among the atoms, and another division would give other shares.", "zero_of_the_shifts": "The blank only adds HfO₂ to HfO₂, which should shift nothing, yet its vacuum step lies 0.26 ± 0.05 V from that of the stack with no layer, for an unknown cause. So the zero of these shifts is unsure by about that much, and those from the blank were mostly more negative than the measured ones.", "threshold_shift_of_all_cells_V": {"mean": -0.477, "standard_error": 0.052, "cells": 123, "mean_from_the_stack_with_no_layer": -0.204}, "r2SCAN": {"vacuum_step_hafnia_less_silica_eV": -0.093, "slab_gap_eV": 0.253, "highest_filled_state_shares": {"Si": 0.0, "O": 0.94, "Hf": 0.06, "Nb": 0.0, "Ce": 0.0}, "lowest_empty_state_shares": {"Si": 0.0, "O": 0.03, "Hf": 0.0, "Nb": 0.0, "Ce": 0.97}, "threshold_shift_V": -1.067, "largest_force_left_eV_per_angstrom": 0.062, "dopants": {"Ce": {"effective_coordination_number": 4.27, "oxygen_bond_angstrom": 2.163, "share_of_its_oxygens_on_Si": 0.5, "share_of_its_oxygens_on_Hf": 0.17}, "Nb": {"effective_coordination_number": 5.16, "oxygen_bond_angstrom": 1.95, "share_of_its_oxygens_on_Si": 0.27, "share_of_its_oxygens_on_Hf": 0.45}}, "Si_O_Si_bridges": 41, "oxygens_on_one_Si": 14, "O_O_bonds": 0}, "structure_from_the_learned_potentials": {"cell_angstrom": [10.5, 10.5, 30.0], "elements": "Si Si O O Si O Si O Si Si O O O O O O Si O O Si O O Si O O O O O Si O O O O Si O O Si Si O O Si O Si Si O O Si Si O O O O O O Si O O O O O O O Si O O Si O Si Si O O Si O O O O O O Hf O Hf O O O Hf O O O O O O O Hf O O Hf O O O Hf O Hf Hf Hf Hf O Hf O Hf Hf O Hf O O O O O Hf O O Hf Hf O O Hf Hf O O O O O O O O O Hf Hf O O O Hf O Hf Hf O O Nb Ce Ce O O O Ce O Nb O O O Nb O O O O O O Nb O O Ce O", "tags": "01010000111000011101111001001111111001100001110001010110001110011110111022211112211121111122122211112122122121122121211221212111121112221121111211111111111111111111111111", "positions_angstrom": [[4.026, 0.804, 6.207], [8.776, 4.51, 10.271], [7.85, 9.579, 5.361], [8.086, 5.991, 10.055], [6.425, 9.243, 6.119], [7.815, 1.216, 8.575], [9.622, 6.257, 6.036], [5.628, 2.714, 8.854], [2.859, 7.246, 12.655], [2.456, 2.622, 10.924], [7.344, 6.215, 14.858], [0.784, 2.546, 5.516], [5.471, 4.987, 5.567], [0.204, 5.222, 5.336], [9.85, 6.064, 7.655], [6.122, 7.539, 9.989], [7.046, 2.296, 9.413], [1.941, 9.489, 9.223], [6.724, 6.075, 7.628], [6.64, 6.184, 9.264], [10.31, 4.562, 9.8], [3.537, 3.63, 10.247], [6.865, 7.667, 14.37], [9.876, 7.841, 5.689], [8.093, 5.905, 5.527], [4.348, 7.24, 11.986], [2.8, 4.302, 5.455], [1.184, 4.244, 7.529], [5.651, 7.982, 11.484], [6.822, 1.563, 10.878], [1.447, 6.574, 9.06], [1.995, 1.714, 9.638], [1.488, 0.605, 13.937], [4.65, 3.966, 9.154], [5.582, 5.1, 9.802], [3.598, 0.368, 7.74], [8.024, 10.09, 8.484], [1.364, 8.063, 9.867], [2.419, 5.738, 13.084], [4.524, 2.376, 6.051], [1.084, 0.961, 5.819], [5.212, 10.276, 5.735], [9.383, 9.387, 5.931], [6.979, 10.437, 11.219], [3.119, 1.588, 11.992], [0.003, 9.112, 13.021], [1.238, 4.073, 5.917], [2.177, 0.593, 8.529], [4.113, 4.438, 7.708], [5.588, 9.608, 11.329], [6.049, 7.687, 5.72], [1.974, 7.821, 11.393], [2.629, 0.649, 5.338], [7.93, 9.693, 10.068], [2.849, 1.505, 13.599], [6.734, 9.429, 7.721], [9.28, 9.691, 7.536], [1.032, 0.646, 7.407], [7.962, 3.589, 9.24], [1.341, 3.514, 11.665], [10.26, 8.221, 10.145], [10.432, 10.447, 5.238], [4.257, 4.004, 6.15], [4.076, 0.95, 14.436], [8.048, 8.746, 14.623], [8.158, 10.252, 15.266], [5.544, 8.269, 15.108], [0.467, 5.274, 8.549], [0.053, 0.192, 13.27], [6.796, 7.634, 12.659], [7.767, 10.431, 12.58], [6.55, 6.152, 6.034], [5.541, 9.86, 23.95], [8.006, 8.441, 22.608], [2.991, 9.984, 24.064], [4.03, 3.026, 20.169], [9.407, 3.268, 20.129], [0.216, 1.321, 22.014], [0.029, 4.93, 19.945], [0.014, 10.011, 24.107], [9.842, 1.437, 23.754], [4.871, 5.683, 15.279], [0.276, 8.337, 22.065], [6.828, 0.688, 15.167], [9.609, 4.774, 23.621], [3.415, 9.89, 16.51], [1.489, 4.821, 18.512], [9.228, 5.183, 18.393], [8.69, 10.154, 16.743], [0.341, 4.825, 22.021], [3.102, 6.641, 23.991], [8.03, 4.589, 22.437], [5.333, 1.294, 19.717], [0.606, 3.1, 23.9], [8.475, 6.467, 24.082], [6.762, 10.045, 22.381], [0.956, 4.778, 15.102], [4.142, 6.541, 20.0], [5.475, 4.918, 21.968], [2.692, 6.557, 18.559], [5.57, 1.385, 22.145], [5.244, 8.257, 19.767], [4.246, 8.323, 23.502], [1.935, 3.096, 22.375], [7.982, 10.0, 18.58], [2.758, 8.35, 22.088], [1.647, 10.047, 22.457], [8.624, 1.431, 18.753], [4.297, 1.137, 23.754], [10.32, 1.397, 19.898], [1.427, 6.643, 20.28], [9.668, 8.116, 23.659], [0.415, 6.527, 23.963], [5.403, 8.446, 21.842], [2.836, 4.888, 22.147], [5.021, 3.127, 15.914], [5.823, 1.827, 24.762], [5.327, 4.751, 19.884], [1.433, 3.012, 20.28], [8.693, 3.047, 24.463], [6.972, 6.415, 22.564], [8.124, 3.427, 18.387], [8.081, 0.957, 23.033], [2.346, 2.972, 16.8], [4.365, 5.024, 23.656], [8.007, 6.696, 18.96], [1.195, 1.22, 18.349], [4.098, 9.971, 19.761], [6.692, 6.656, 20.526], [3.522, 3.101, 23.825], [1.42, 10.106, 20.36], [3.839, 1.514, 18.176], [2.363, 2.982, 14.093], [5.594, 6.853, 23.938], [2.776, 1.232, 22.233], [1.729, 6.551, 22.393], [5.092, 1.157, 16.178], [6.629, 10.221, 20.336], [6.054, 4.38, 24.442], [6.173, 0.635, 17.92], [2.547, 10.203, 18.521], [6.664, 3.59, 13.692], [0.111, 8.375, 19.906], [6.883, 2.894, 23.523], [9.916, 3.019, 17.252], [10.084, 1.174, 12.104], [3.79, 8.127, 15.89], [3.12, 4.616, 15.567], [9.283, 7.853, 11.921], [6.507, 2.953, 19.669], [9.264, 8.227, 18.433], [9.96, 3.228, 13.929], [8.287, 2.198, 12.968], [9.399, 10.054, 20.151], [2.681, 3.152, 18.735], [7.587, 3.602, 16.399], [8.621, 3.869, 11.699], [2.986, 8.092, 14.062], [6.453, 4.465, 15.257], [1.609, 8.398, 18.424], [6.701, 5.143, 18.453], [9.456, 0.553, 14.524], [3.891, 4.665, 18.25], [4.223, 7.864, 17.854], [9.392, 6.652, 20.474], [0.752, 4.574, 13.212], [2.589, 6.71, 16.418], [6.751, 8.29, 18.469], [0.45, 2.362, 15.839], [10.174, 5.976, 12.608]]}, "structure_after_r2SCAN": {"cell_angstrom": [10.5, 10.5, 30.0], "elements": "Si Si O O Si O Si O Si Si O O O O O O Si O O Si O O Si O O O O O Si O O O O Si O O Si Si O O Si O Si Si O O Si Si O O O O O O Si O O O O O O O Si O O Si O Si Si O O Si O O O O O O Hf O Hf O O O Hf O O O O O O O Hf O O Hf O O O Hf O Hf Hf Hf Hf O Hf O Hf Hf O Hf O O O O O Hf O O Hf Hf O O Hf Hf O O O O O O O O O Hf Hf O O O Hf O Hf Hf O O Nb Ce Ce O O O Ce O Nb O O O Nb O O O O O O Nb O O Ce O", "tags": "01010000111000011101111001001111111001100001110001010110001110011110111022211112211121111122122211112122122121122121211221212111121112221121111211111111111111111111111111", "positions_angstrom": [[4.026, 0.804, 6.207], [8.791, 4.55, 10.265], [7.85, 9.579, 5.361], [8.121, 6.016, 10.002], [6.425, 9.243, 6.119], [7.815, 1.216, 8.575], [9.622, 6.257, 6.036], [5.628, 2.714, 8.854], [3.039, 7.362, 12.618], [2.47, 2.677, 10.873], [7.674, 6.294, 14.842], [0.784, 2.546, 5.516], [5.471, 4.987, 5.567], [0.204, 5.222, 5.336], [9.85, 6.064, 7.655], [6.186, 7.59, 9.959], [7.051, 2.296, 9.425], [1.959, 9.503, 9.202], [6.724, 6.075, 7.628], [6.67, 6.216, 9.253], [10.324, 4.55, 9.789], [3.545, 3.688, 10.21], [7.12, 7.697, 14.314], [9.876, 7.841, 5.689], [8.093, 5.905, 5.527], [4.53, 7.24, 11.98], [2.8, 4.302, 5.455], [1.184, 4.244, 7.529], [5.816, 8.002, 11.485], [6.91, 1.567, 10.905], [1.454, 6.58, 9.055], [1.994, 1.75, 9.607], [1.732, 0.81, 14.004], [4.681, 3.996, 9.146], [5.611, 5.131, 9.794], [3.598, 0.368, 7.74], [8.024, 10.09, 8.484], [1.438, 8.068, 9.86], [2.579, 5.884, 13.113], [4.524, 2.376, 6.051], [1.084, 0.961, 5.819], [5.212, 10.276, 5.735], [9.383, 9.387, 5.931], [7.134, 10.453, 11.233], [3.178, 1.653, 11.916], [0.346, 9.264, 13.014], [1.238, 4.073, 5.917], [2.177, 0.593, 8.529], [4.113, 4.438, 7.708], [5.749, 9.633, 11.426], [6.049, 7.687, 5.72], [2.161, 7.871, 11.33], [2.629, 0.649, 5.338], [7.994, 9.678, 10.048], [3.06, 1.71, 13.539], [6.734, 9.429, 7.721], [9.28, 9.691, 7.536], [1.032, 0.646, 7.407], [7.973, 3.583, 9.279], [1.412, 3.639, 11.618], [10.353, 8.246, 10.223], [10.432, 10.447, 5.238], [4.257, 4.004, 6.15], [4.362, 1.254, 14.306], [8.326, 8.796, 14.47], [8.392, 10.326, 15.112], [5.825, 8.374, 15.007], [0.467, 5.274, 8.549], [0.35, 0.347, 13.262], [6.998, 7.625, 12.614], [8.083, 10.417, 12.487], [6.55, 6.152, 6.034], [5.918, 10.104, 23.76], [8.384, 8.684, 22.418], [3.368, 10.227, 23.873], [4.401, 3.315, 20.02], [9.739, 3.494, 19.986], [0.592, 1.575, 21.82], [0.363, 5.157, 19.756], [0.391, 10.255, 23.916], [10.22, 1.68, 23.564], [5.198, 5.745, 15.077], [0.652, 8.57, 21.878], [7.073, 0.763, 14.972], [9.987, 5.018, 23.431], [3.777, 10.162, 16.354], [1.859, 5.086, 18.334], [9.568, 5.429, 18.215], [8.9, 10.228, 16.584], [0.721, 5.058, 21.821], [3.48, 6.885, 23.801], [8.408, 4.832, 22.247], [5.661, 1.542, 19.595], [0.984, 3.344, 23.71], [8.853, 6.71, 23.891], [7.14, 10.289, 22.19], [1.153, 4.874, 15.093], [4.487, 6.782, 19.825], [5.86, 5.146, 21.78], [3.021, 6.806, 18.415], [5.948, 1.628, 21.955], [5.587, 8.497, 19.614], [4.623, 8.567, 23.312], [2.313, 3.34, 22.184], [8.31, 10.228, 18.456], [3.136, 8.594, 21.898], [2.025, 10.29, 22.267], [8.975, 1.645, 18.526], [4.675, 1.38, 23.564], [10.674, 1.628, 19.68], [1.765, 6.886, 20.098], [10.045, 8.359, 23.468], [0.793, 6.77, 23.772], [5.813, 8.65, 21.664], [3.213, 5.132, 21.957], [5.396, 3.285, 15.953], [6.201, 2.071, 24.572], [5.715, 5.015, 19.692], [1.799, 3.198, 20.043], [9.07, 3.29, 24.272], [7.349, 6.659, 22.374], [8.481, 3.65, 18.244], [8.459, 1.2, 22.842], [2.694, 3.153, 16.657], [4.742, 5.268, 23.466], [8.353, 6.929, 18.758], [1.418, 1.269, 18.058], [4.454, 10.198, 19.618], [7.032, 6.817, 20.302], [3.899, 3.344, 23.635], [1.776, 10.354, 20.18], [4.124, 1.731, 18.094], [2.577, 3.207, 13.954], [5.972, 7.096, 23.748], [3.153, 1.476, 22.043], [2.106, 6.794, 22.203], [5.381, 1.306, 16.085], [6.974, 10.467, 20.16], [6.431, 4.623, 24.252], [6.484, 0.865, 17.777], [2.875, 10.423, 18.382], [6.898, 3.657, 13.662], [0.448, 8.611, 19.735], [7.26, 3.137, 23.333], [10.451, 3.316, 17.414], [10.371, 1.282, 12.062], [4.065, 8.372, 15.765], [3.404, 4.845, 15.417], [9.483, 8.026, 12.067], [6.858, 3.192, 19.482], [9.605, 8.462, 18.28], [10.168, 3.33, 13.875], [8.508, 2.261, 12.939], [9.745, 10.297, 20.001], [3.078, 3.447, 18.566], [8.097, 3.614, 16.212], [8.676, 3.994, 11.728], [3.219, 8.299, 13.952], [6.791, 4.516, 15.236], [1.947, 8.622, 18.242], [7.04, 5.358, 18.164], [9.689, 0.667, 14.441], [4.256, 4.929, 18.063], [4.548, 8.117, 17.675], [9.729, 6.882, 20.296], [0.92, 4.683, 13.202], [2.909, 6.923, 16.261], [7.071, 8.522, 18.305], [0.698, 2.577, 15.865], [10.332, 6.112, 12.624]]}, "run_times": ["melt and quench of 2 cells with the learned potential PET-MAD, 64 runs (170 atoms): 2,594 to 6,460 s each on 4 vCPUs (AMD EPYC, Intel Xeon).", "r²SCAN relaxation, 128 runs (170 atoms): 470 to 13,228 s each on 16 vCPUs (AMD EPYC, Intel Xeon).", "HSE06 single point, 4 runs (170 atoms): 803 to 1,091 s each on 16 vCPUs (AMD EPYC)."]}